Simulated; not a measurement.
{"formula": "Ta2Pt3S8", "space_group": "Pbam", "property": "surface energy and band edges", "of": {"face": "(1 1 0)", "termination": "Pt, with S at 0.22 Å, S at 0.50 Å and Ta at 2.24 Å beneath it as cut"}, "method": {"name": "r²SCAN on a slab, with HSE06 for the band edges that are marked so", "program": "dft", "known_error": "In our tests on ten faces, ionisation energies were on average 0.4 eV off in HSE06 and 0.8 in r²SCAN, and up to 1.1 and 1.7 too low (MgO), and seven faces' affinities 0.3 and 0.4 eV off on average, and up to 0.9 and 1.2; the surface energy is untested."}, "notes": ["The band edges are the crystal's own, and leave out the face's states in the gap.", "The cut isn't flat, but goes round some atoms.", "The cut breaks 3.2 Pt–S (2.52 Å) bonds per nm², for the two new faces together.", "The slab is bare and stoichiometric. A learned potential (PET-OMat) chose its cut and starting positions, from which r²SCAN relaxed it, with its middle held. A reconstruction may have been missed.", "The values leave out spin–orbit coupling."], "caution": "Some of these results are doubtful; see the notes after them.", "structure": {"cell": {"a": 10.618, "b": 14.634, "c": 3.46}, "sites": [["Pt", "2a", 0, 0, 0], ["Pt", "4g", 0.1416, 0.2751, 0], ["Ta", "4h", 0.199, 0.8761, 0.5], ["S", "4g", 0.0321, 0.8427, 0], ["S", "4g", 0.2204, 0.9982, 0], ["S", "4h", 0.0703, 0.372, 0.5], ["S", "4h", 0.2362, 0.7107, 0.5]], "relaxed_in": "r²SCAN", "starting_structure": "a calculated one from the Materials Project", "slab": {"atoms": 78, "thickness_A": 25.8, "surface_cell": {"a": 3.46, "b": 18.08, "gamma": 90.0}}}, "values": {"surface_energy_J_per_m2": 0.19, "ionisation_energy_eV": 5.6, "electron_affinity_eV": 4.71, "ionisation_energy_hse06_eV": 5.86, "electron_affinity_hse06_eV": 4.61, "gap_at_face_eV": 0.68, "empty_surface_states_below_conduction_bottom_eV": 0.21, "tensile_surface_stress_averaged_over_directions_N_per_m": 0.0, "outer_atoms_move_out_from_slab_middle_A": {"Pt": -0.1}}, "ground_state": {"method": "r²SCAN", "program": "dft", "energy_above_hull_meV_per_atom": 0, "magnetic_order": "none"}, "notes_on_the_results": {"notes": ["Those differ slightly, which adds to the error of any difference between the runs, and can by itself fail a check.", "The remaining notes are on the crystal's structure and ground state.", "At its size, the gap in r²SCAN is typically 20 to 40% too narrow, by our tests, and can be under half the real one."]}, "run_times": {"this_property": ["The learned potential PET-OMat, first guess at the structure, which DFT may not use (26 atoms): 10 s on 4 vCPUs (AMD EPYC).", "The learned potential PET-OMat, screening and relaxations of candidate slabs, 4 runs: from 79 s (at most 128 atoms, 1 face) to 11 min (at most 128 atoms, 12 faces) on 16 vCPUs, summing to 20 min.", "r²SCAN relaxation in a fixed cell, 6 runs (cell with vacuum): from 34 s (26 atoms, 21 k-points, 7 steps) to 79 s (52 atoms, 21 k-points, 6 steps) on 16 vCPUs, summing to 5.2 min.", "r²SCAN single point, 9 runs: from 11 s (26 atoms, 72 k-points) to 94 s (78 atoms, 18 k-points, cell with vacuum) on 16 vCPUs, summing to 4.8 min.", "r²SCAN single point, 3 runs (26 atoms, cell with vacuum): from 37 s (10 k-points) to 74 s (18 k-points) on 4 vCPUs (Intel Xeon), summing to 2.6 min.", "r²SCAN single point with band energies, 3 runs (cell with vacuum): from 51 s (52 atoms, 18 k-points, bands at 23 k-points) to 64 s (78 atoms, 18 k-points, bands at 16 k-points) on 16 vCPUs (AMD EPYC), summing to 2.9 min.", "r²SCAN single point with band energies, 2 runs (26 atoms, bands at 1 k-point): 28 s (32 k-points) and 28 s (42 k-points) on 4 vCPUs (Intel Xeon).", "HSE06 single point with band energies (26 atoms, 32 k-points, bands at 1 k-point): 51 s on 32 vCPUs (AMD EPYC).", "HSE06 single point (26 atoms, 32 k-points): 2.6 min on 32 vCPUs (AMD EPYC).", "HSE06 single point, 3 runs (cell with vacuum): from 91 s (26 atoms, 10 k-points) to 3.0 min (52 atoms, 5 k-points) on 16 vCPUs, summing to 6.2 min.", "Together these used 12 vCPU-hours.", "These runs were for 3 cuts of its faces together."]}}